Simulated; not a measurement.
{"formula": "C14H16F2N2O3", "space_group": "P-1", "property": "effective masses", "method": {"name": "r²SCAN+rVV10 without spin–orbit coupling or phonons, as the bare bands' conductivity masses, averaged over each edge's carriers at 300 K", "program": "The DFT code and BoltzTraP2 26.3.1"}, "notes": ["A carrier's mass is the harmonic mean over directions.", "The distance to the next band is the least at one k-point, among the states within 0.1 eV of the edge.", "Values are capped at 50 mₑ. A heavier mass is only rough, and the interpolation's noise can make it far too light.", "Coordinates of k are in the reciprocal axes of the conventional cell.", "The remaining notes are on the crystal's structure and ground state.", "In a crystal of molecules, the gap in r²SCAN+rVV10 was typically 35 to 45% narrower than by G₀W₀ in our tests."], "caution": "Some of these results are doubtful; see the notes after them.", "values": {"electron_mass_mₑ": 11, "electron_masses_by_direction_mₑ": {"at 5° from b": 5.7, "at 8° from [10−1]": 13, "at 15° from [101]": "over 50"}, "electron_density_of_states_mass_mₑ": 10, "effective_density_of_conduction_states_at_300_K_per_cm3": 8.4e+20, "conduction_bottom_at": "near k = (0.27, 0.33, −0.08)", "distance_to_the_next_conduction_band_eV": 0.01, "hole_mass_mₑ": 8.2, "hole_masses_by_direction_mₑ": {"at 2° from b": 2.9, "at 6° from a": "over 50", "normal to the ab plane": "over 50"}, "hole_density_of_states_mass_mₑ": 8.4, "effective_density_of_valence_states_at_300_K_per_cm3": 6.1e+20, "valence_top_at": "zone-boundary point k = (0.5, 0, 0)", "distance_to_the_next_valence_band_eV": 0.11}, "structure": {"cell": {"a": 8.396, "b": 8.479, "c": 9.628, "alpha": 104.17, "beta": 96.19, "gamma": 98.45}, "sites": [["C", "2i", 0.0034, 0.0567, 0.2094], ["C", "2i", 0.0736, 0.7939, 0.202], ["C", "2i", 0.0808, 0.2335, 0.9102], ["C", "2i", 0.1398, 0.0682, 0.8805], ["C", "2i", 0.1717, 0.5888, 0.4725], ["C", "2i", 0.213, 0.3717, 0.9053], ["C", "2i", 0.2664, 0.0588, 0.3398], ["C", "2i", 0.267, 0.1542, 0.48], ["C", "2i", 0.2826, 0.6459, 0.8964], ["C", "2i", 0.3272, 0.5135, 0.2703], ["C", "2i", 0.4024, 0.2558, 0.5667], ["C", "2i", 0.418, 0.0695, 0.2927], ["C", "2i", 0.4411, 0.8327, 0.626], ["C", "2i", 0.447, 0.734, 0.4859], ["H", "2i", 0.0484, 0.7472, 0.2948], ["H", "2i", 0.0465, 0.2645, 1.0189], ["H", "2i", 0.0773, 0.5052, 0.3904], ["H", "2i", 0.1233, 0.6979, 0.5233], ["H", "2i", 0.1706, 0.737, 0.1554], ["H", "2i", 0.182, 0.0334, 0.9781], ["H", "2i", 0.2023, 0.525, 0.5557], ["H", "2i", 0.2057, 0.4533, 0.215], ["H", "2i", 0.218, 0.7457, 0.888], ["H", "2i", 0.2415, 0.0701, 0.8183], ["H", "2i", 0.3431, 0.6104, 0.8019], ["H", "2i", 0.3296, 0.8316, 0.6725], ["H", "2i", 0.3908, 0.5749, 0.1997], ["H", "2i", 0.373, 0.6778, 0.9934], ["H", "2i", 0.3935, 0.417, 0.2911], ["H", "2i", 0.3902, 0.3245, 0.674], ["O", "2i", 0.0139, 0.2072, 0.2438], ["O", "2i", 0.1573, 0.51, 0.8992], ["O", "2i", 0.3553, 0.3601, 0.9079], ["N", "2i", 0.1215, 0.9741, 0.2476], ["N", "2i", 0.3111, 0.6313, 0.4033], ["F", "2i", 0.1248, 0.1479, 0.5331], ["F", "2i", 0.4248, -0.0188, 0.1571]], "relaxed_in": "r²SCAN+rVV10", "starting_structure": "a measured one from the Crystallography Open Database"}, "ground_state": {"method": "r²SCAN+rVV10", "program": "dft", "energy_above_hull_meV_per_atom": 259, "magnetic_order": "none"}, "notes_on_the_results": {"notes": ["Electrons, whose edge lies at a point near k = (0.27, 0.33, −0.08): 5.74 mₑ at 5° from b, 12.6 at 8° from [10−1] and 58 at 15° from [101], with a harmonic mean of 11.1. Their density-of-states mass, with all bands and valleys, is 10.4 mₑ. At the edge's own wavevector, the next band lies 0.16 eV higher. Among the states within 0.1 eV of the edge, that vertical distance falls to about 0.01 eV.", "Holes, whose edge lies at the zone-boundary point k = (0.5, 0, 0): 2.91 mₑ at 2° from b, 58 at 6° from a and 200 normal to the ab plane, with a harmonic mean of 8.21. Their density-of-states mass, with all bands and valleys, is 8.38 mₑ. At the edge's own wavevector, the next band lies 0.34 eV lower. Among the states within 0.1 eV of the edge, that vertical distance falls to about 0.11 eV.", "HSE06 puts the conduction bottom at zone-boundary point k = (0.5, −0.5, 0), so the electrons' masses may differ from these.", "The remaining notes are on the crystal's structure and ground state.", "Its volume ends 8% smaller and its cell's c ends 9% shorter than in the measured structure from which it began. The calculation leaves out thermal and zero-point expansion."], "on_the_method": {"known_error": "We have no test on crystals of molecules or on bands as narrow as its electrons' and holes', whose masses depend strongly on the functional, and whose real carriers often hop as small polarons."}}, "run_times": {"this_property": ["r²SCAN+rVV10 single point with band energies, 5 runs (74 atoms, 18 k-points): from 16 s (bands at 1 k-point) to 2.4 min (bands at 320 k-points) on 16 vCPUs, summing to 6.2 min.", "BoltzTraP2, band interpolation and Boltzmann transport (74 atoms, 8 bands, 317 irreducible k-points): 3 s on 4 vCPUs (AMD EPYC).", "Together these used 1.7 vCPU-hours."]}}